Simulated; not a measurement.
{"formula": "Hf2AsP", "space_group": "P6_3/mmc", "property": "electron–phonon coupling and superconductivity", "method": {"name": "Harmonic phonons and their coupling to the electrons by linear response in r²SCAN, without spin–orbit coupling, and then the isotropic Eliashberg equations, with an assumed μ* of 0.13, the conventional value (arXiv:cond-mat/9604124), which we take at the phonons' root mean square energy", "program": "dft", "known_error": "In our tests on 39 superconductors it gave 0.3 to 5.5 times the measured transition temperature, and typically 1.3 times, on 20 its λ was typically 1.5 times the value inferred from experiment, and a few metals that hardly superconduct, or don't, got transitions of up to 12 K."}, "notes": ["The mesh of phonons stands for a supercell 11 Å wide. The electrons' smearing of 0.4 eV, with which the phonons were calculated, can hide a weak charge-density wave. For the sums over the Fermi surface, the phonons and their coupling were interpolated onto a much denser mesh.", "A transition temperature of zero means that none was found down to 0.1 K."], "caution": "Some of these results are doubtful; see the notes after them.", "structure": {"cell": {"a": 3.716, "c": 12.517}, "sites": [["Hf", "4f", "1/3", "2/3", 0.6118], ["As", "2c", "1/3", "2/3", 0.25], ["P", "2a", 0, 0, 0]], "relaxed_in": "r²SCAN", "starting_structure": "a calculated one from the Alexandria database"}, "values": {"electron_phonon_coupling_lambda": 0.18, "lambda_by_the_element_that_moves": {"Hf": 0.13, "As": 0.03, "P": 0.02}, "three_lowest_branches_share_of_lambda_percent": 20, "most_strongly_coupled_share_of_the_zone_that_gives_half_of_lambda_percent": 30, "superconducting_temperature_K": 0.0, "superconducting_temperature_at_other_mu_star_K": {"0.10": 0, "0.16": 0}, "superconducting_temperature_anisotropic_K": 0.0, "sommerfeld_coefficient_with_phonon_enhancement_mJ_per_K2_per_mol_of_formula_units": 2.4, "states_of_both_spins_at_fermi_level_per_eV_per_atom": 0.22, "plasma_energy_eV": 3.1, "root_mean_square_fermi_speed_1e6_m_per_s": 0.57, "coupling_weighted_logarithmic_mean_phonon_energy_meV": 15, "coupling_weighted_root_mean_square_phonon_energy_meV": 21, "lambda_times_mean_square_phonon_energy_meV2": 81, "phonon_energy_below_which_half_of_lambda_lies_meV": 14, "highest_phonon_energy_meV": 50}, "ground_state": {"method": "r²SCAN", "program": "dft", "energy_above_hull_meV_per_atom": 0, "magnetic_order": "none"}, "notes_on_the_results": {"notes": ["The density of states is averaged over much less than 0.1 eV, and a mean over that range differs from it.", "With an eighth of the points on the mesh for the Fermi surface, λ comes out within 1%. The full mesh's density of states is within 3% of the converged one. The phonons' own mesh wasn't refined. The phonons were calculated directly at none of the wavevectors that would double the primitive cell, so an instability there could be missed."]}, "run_times": {"this_property": ["r²SCAN single point, 2 runs (8 atoms): 6 s (72 k-points) and 23 s (676 k-points) on 4 vCPUs (Intel Xeon).", "r²SCAN relaxation (8 atoms, 300 k-points, 2 steps): 14 s on 4 vCPUs (Intel Xeon).", "r²SCAN DFPT electron–phonon coupling with its ground state, Boltzmann resistivity and Eliashberg equations (8 atoms, 243 k-points, 9-point q-mesh, 4,608-point fine k- and q-mesh): 7.7 min on 60 vCPUs (AMD EPYC).", "Together these used 7.8 vCPU-hours."]}}